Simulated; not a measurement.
{"series": "Capture at the levels of Ir_i in 4H-SiC", "what_changes": "the charge", "about": "These values are gathered from the members' own records, and the series may have further members that aren't given here. A pair of members is compared in the methods that have both. The methods disagree on it if two put it in opposite orders, each by more than any stated margin, and it's otherwise too close to tell if one is within that margin. Signs are counted likewise. A percentage is null where the mean size is within the margin. Agreement between methods doesn't show that they're right.", "quantities": [{"quantity": "the level above the valence band, in eV", "methods_and_checks": ["DFT, in supercells of 120 to 224 sites, with the screened hybrid HSE06, r²SCAN with 1/ε∞ of exact exchange (DD-r²SCAN), the middle-range hybrid HISS and plain r²SCAN. Each has its own band edges and its own curves, along the line between the two charges' minima. A small v is a vacancy. HSE06's levels passed their lab check, missing 55 measured ones, mostly in Si, Ge and GaN, by 0.13 eV on average (10% of the gap), while HISS's and r²SCAN's failed it. HSE06's differences within a host missed by 0.14 eV, nearly their own mean size, its only three in oxides were about 0.4 eV too shallow, and no gate oxide or silicon nitride was checked."], "members": [{"member": "(+3/+2)", "note": "+2 is never the stable charge. Its own record has further notes.", "HSE06": 1.29, "DD-r²SCAN": 1.38, "HISS": 1.56, "r²SCAN": 0.91}, {"member": "(+1/0)", "note": "Its own record has further notes.", "DD-r²SCAN": 1.87, "HISS": 2.12, "r²SCAN": 1.36}, {"member": "(0/-1)", "HSE06": 1.98, "DD-r²SCAN": 2.14, "HISS": 2.33, "r²SCAN": 1.61}]}, {"quantity": "the mean of the two charges' relaxation energies, in eV", "methods_and_checks": ["DFT, in supercells of 120 to 224 sites, with the screened hybrid HSE06, r²SCAN with 1/ε∞ of exact exchange (DD-r²SCAN), the middle-range hybrid HISS and plain r²SCAN. Each has its own band edges and its own curves, along the line between the two charges' minima. A small v is a vacancy. These missed their lab check: 20 in HSE06, mostly in GaN, were too large by 0.17 eV on average (53% of their mean), as an offset and not a factor, though changes within a host were good to 28%."], "members": [{"member": "(+3/+2)", "note": "+2 is never the stable charge. Its own record has further notes.", "HSE06": 0.43, "DD-r²SCAN": 0.47, "HISS": 0.52, "r²SCAN": 0.4}, {"member": "(+1/0)", "note": "Its own record has further notes.", "HSE06": 0.65, "DD-r²SCAN": 0.66, "HISS": 0.7, "r²SCAN": 0.61}, {"member": "(0/-1)", "HSE06": 0.54, "DD-r²SCAN": 0.55, "HISS": 0.67, "r²SCAN": 0.47}], "agreement": {"margin": 0.03, "all methods": {"on_each_member's_sign": {"disagree": 0}, "on_each_pair's_order": {"disagree": 0}}, "DD-r²SCAN against HSE06": {"on_each_member's_sign": {"disagree": 0}, "on_each_pair's_order": {"disagree": 0}, "mean_difference": 0.02, "mean_absolute_difference_as_percent_of_the_mean_size": 3.7, "mean_absolute_difference_in_changes_between_members_as_percent_of_their_mean_size": 13.6}, "HISS against HSE06": {"on_each_member's_sign": {"disagree": 0}, "on_each_pair's_order": {"disagree": 0}, "mean_difference": 0.09, "mean_absolute_difference_as_percent_of_the_mean_size": 16.7, "mean_absolute_difference_in_changes_between_members_as_percent_of_their_mean_size": 36.4}, "r²SCAN against HSE06": {"on_each_member's_sign": {"disagree": 0}, "on_each_pair's_order": {"disagree": 0}, "mean_difference": -0.0467, "mean_absolute_difference_as_percent_of_the_mean_size": 8.6, "mean_absolute_difference_in_changes_between_members_as_percent_of_their_mean_size": 18.2}}}, {"quantity": "the classical barrier to capturing an electron, in eV, where the level is in the gap and the curves give one under 2.5", "methods_and_checks": ["DFT, in supercells of 120 to 224 sites, with the screened hybrid HSE06, r²SCAN with 1/ε∞ of exact exchange (DD-r²SCAN), the middle-range hybrid HISS and plain r²SCAN. Each has its own band edges and its own curves, along the line between the two charges' minima. A small v is a vacancy. These missed their lab check: half of 16 in HSE06 were 0.12 to 2.3 eV where the measured activation energy is under 0.09, so a high one doesn't show that the real capture is slow."], "members": [{"member": "(+3/+2)", "note": "+2 is never the stable charge. Its own record has further notes. HSE06's, HISS's and r²SCAN's rest on an extended curve."}, {"member": "(+1/0)", "note": "Its own record has further notes."}, {"member": "(0/-1)"}]}, {"quantity": "the classical barrier to capturing a hole, in eV, where the level is in the gap and the curves give one under 2.5", "methods_and_checks": ["DFT, in supercells of 120 to 224 sites, with the screened hybrid HSE06, r²SCAN with 1/ε∞ of exact exchange (DD-r²SCAN), the middle-range hybrid HISS and plain r²SCAN. Each has its own band edges and its own curves, along the line between the two charges' minima. A small v is a vacancy. These missed their lab check: half of 16 in HSE06 were 0.12 to 2.3 eV where the measured activation energy is under 0.09, so a high one doesn't show that the real capture is slow."], "members": [{"member": "(+3/+2)", "note": "+2 is never the stable charge. Its own record has further notes.", "r²SCAN": 0.07}, {"member": "(+1/0)", "note": "Its own record has further notes. HSE06's is 0.8 to 1.4, by where the extension begins. In HSE06 the range of the hole's barrier includes an extension from a point at which two orbitals seem to mix, which tends to be too high."}, {"member": "(0/-1)", "note": "HSE06's, DD-r²SCAN's and r²SCAN's rest on an extended curve."}]}]}